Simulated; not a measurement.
{"formula": "Cu2InGaTe4", "space_group": "I-4", "property": "surface energy and band edges", "of": {"face": "(0 0 1)", "terminations": ["CuIn, with 2 Te at 1.59 Å beneath it as cut", "2 Te, with CuGa at 1.46 Å beneath it as cut"]}, "method": {"name": "r²SCAN+rVV10 on a slab", "program": "dft"}, "notes": ["The cut breaks 5.4 Cu–Te (2.56 Å) and 5.4 In–Te (2.80 Å) bonds per nm², for the two new faces together.", "The slab's two sides differ, so its energy and stress are their means, and any pair of numbers is in the order of the terminations.", "The slab is bare and stoichiometric. A learned potential (PET-OMat) chose its cut.", "The values leave out spin–orbit coupling.", "The remaining notes are on the crystal's structure and ground state.", "r²SCAN+rVV10 puts Cu's and Ag's filled d levels too high, so such a compound's gap is typically 0.6 to 1.1 eV too narrow, and can close.", "With spin–orbit coupling a gap in r²SCAN+rVV10 is usually too narrow, so it needn't be nearer the real one than the gap without."], "caution": "Some of these results are doubtful; see the notes after them.", "structure": {"cell": {"a": 6.096, "c": 12.202}, "sites": [["Cu", "2a", 0, 0, 0], ["Cu", "2c", 0, 0.5, 0.25], ["In", "2b", 0, 0, 0.5], ["Ga", "2d", 0, 0.5, 0.75], ["Te", "8g", 0.2273, 0.2377, 0.1299]], "relaxed_in": "r²SCAN+rVV10", "starting_structure": "a calculated one from the Materials Project", "slab": {"atoms": 32, "thickness_A": 24.4, "surface_cell": {"a": 6.1, "b": 6.1, "gamma": 90.0}}}, "values": {"mean_surface_energy_J_per_m2": null, "ionisation_energy_eV": null, "electron_affinity_eV": null}, "ground_state": {"method": "r²SCAN+rVV10", "program": "dft", "energy_above_hull_meV_per_atom": 4, "magnetic_order": "none"}, "notes_on_the_results": {"notes": ["As cut, the slab has an electric field inside, from a polar cut or from charge that passes between its sides, and it wasn't relaxed. Another termination of this face needn't have one. Such a field tilts a slab's levels, and makes its energy depend on its thickness. So its figures are unreliable, and none is given as a value."], "on_the_method": {"known_error": "None applies, since it gives no value."}}, "run_times": {"this_property": ["The learned potential PET-OMat, first guess at the structure, which DFT may not use (8 atoms): 8 s on 4 vCPUs (Intel Xeon).", "The learned potential PET-OMat, screening and relaxations of candidate slabs, 3 runs (at most 128 atoms): from 92 s (1 face) to 4.6 min (14 faces) on 16 vCPUs, summing to 7.8 min.", "r²SCAN+rVV10 single point, 21 runs: from 14 s (24 atoms, 9 k-points, cell with vacuum) to 5.4 min (64 atoms, 45 k-points, cell with vacuum) on 16 vCPUs, summing to 24 min.", "r²SCAN+rVV10 single point (8 atoms, 150 k-points): 38 s on 4 vCPUs (AMD EPYC).", "r²SCAN+rVV10 single point, 3 runs: from 12 s (8 atoms, 128 k-points) to 2.7 min (24 atoms, 16 k-points, cell with vacuum) on 4 vCPUs, summing to 3.7 min.", "r²SCAN+rVV10 relaxation in a fixed cell (24 atoms, 9 k-points, cell with vacuum, 5 steps): 94 s on 4 vCPUs (AMD EPYC 9R45).", "r²SCAN+rVV10 relaxation in a fixed cell, 7 runs (cell with vacuum): from 36 s (24 atoms, 12 k-points, 5 steps) to 6.3 min (64 atoms, 8 k-points, 17 steps) on 16 vCPUs (AMD EPYC), summing to 12 min.", "r²SCAN+rVV10 single point with band energies, 4 runs (cell with vacuum): from 61 s (32 atoms, 20 k-points, bands at 20 k-points) to 3.2 min (64 atoms, 15 k-points, bands at 17 k-points) on 16 vCPUs (AMD EPYC), summing to 7.4 min.", "r²SCAN+rVV10 single point with band energies (8 atoms, 75 k-points, bands at 1 k-point): 11 s on 4 vCPUs (AMD EPYC).", "HSE06 single point with band energies (8 atoms, 75 k-points, bands at 3 k-points): 53 s on 16 vCPUs (AMD EPYC).", "HSE06 single point, 4 runs (cell with vacuum): from 61 s (24 atoms, 9 k-points) to 5.5 min (48 atoms, 6 k-points) on 16 vCPUs (AMD EPYC), summing to 9.1 min.", "Together these used 17 vCPU-hours.", "These runs were for 5 cuts of its faces together."]}}